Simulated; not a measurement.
{"formula": "MgTiMo(PO4)3", "space_group": "R3c", "property": "relaxed structure and formation energy", "method": {"name": "r²SCAN+U (U = 1.4 eV on Ti and 2.7 eV on Mo)", "program": "dft", "known_error": "On oxides and halides with a U in our tests, it missed measured formation enthalpies by 0.03 eV per atom and volumes by 1% on average. Its competing phases and elements may have used any of our builds. Put on one zero, their energies agreed within 0.13 meV per atom in nine of ten, but about one magnetic run in fifty ended in another state."}, "notes": ["A learned potential took the relaxation's first steps, and DFT finished it. No distortion of lower symmetry was looked for, except any that an order of spins or orbitals brings, so the crystal may be unstable against one.", "The hull is built from a list of measured and predicted phases of these elements, in the same method. Most of those were relaxed by a learned potential and then loosely by DFT, which in a few left the potential's cell as it was.", "The energies of the metals with a U, and of O₂, F₂ and Cl₂, each have a shift that is fitted to measured formation enthalpies.", "A label such as O1 counts that element's sites, in the structure's order.", "The formation energy is relative to hcp Mg, Ti's fitted energy, Mo's fitted energy, black P (measured enthalpies usually start from red P or else from white P, which lies higher) and O₂'s fitted energy.", "Our list of phases has no other structure of this formula, so none was compared.", "The relaxed crystal is itself among the listed phases, one from the Materials Project.", "The gap in r²SCAN+U may be too narrow, but a U on Mo or W can also open a gap in a crystal that is really a metal.", "r²SCAN+U can choose the wrong magnetic order, or give one to a crystal that really has none."], "caution": "Some of these results are doubtful; see the notes after them.", "values": {"formation_energy_eV_per_atom": -2.669, "energy_above_hull_meV_per_atom": 34, "band_gap_eV": 1.26, "gap_is_direct": true, "least_direct_gap_eV": 1.26, "density_g_per_cm3": 3.35, "volume_Å3_per_atom": 12.49, "magnetic_order": "ferromagnetic", "kind_of_order_is_decided_in_this_method": false, "net_moment_μB_per_formula_unit": 3.0, "dimensions_of_bonding": 3, "is_polar": true, "nearest_neighbours_Å": {"P–O": 1.49, "Ti–O": 1.88, "Mo–O": 2.03, "Mg–O": 2.12}, "neighbours": {"Mg": "6 O (3 at 2.12 and 3 at 2.20 Å)", "Ti": "6 O (3 at 1.88 and 3 at 2.09 Å) [TiO₆ octahedron, uneven bonds, angles 75 to 98°]", "Mo": "6 O (3 at 2.03 and 3 at 2.11 Å) [MoO₆ octahedron, angles 81 to 98°]", "P": "4 O at 1.49 to 1.56 Å", "O1": "1 P at 1.54 Å, 1 Mo at 2.11 Å and 1 Mg at 2.20 Å", "O2": "1 P at 1.49 Å and 1 Mo at 2.03 Å (P–O–Mo 151°)", "O3": "1 P at 1.56 Å and 1 Ti at 1.88 Å (P–O–Ti 156°)", "O4": "1 P at 1.55 Å, 1 Ti at 2.09 Å and 1 Mg at 2.12 Å"}, "shortest_distances_of_other_pairs_Å": {"Mg–Mo": 2.93, "Mg–Ti": 3.02}, "lowest_mixture_of_other_formulas": [{"formula": "MoPO4", "space_group": "Cmcm", "share_of_atoms": 0.333, "formation_energy_eV_per_atom": -2.339, "structure_is_by_analogy": true}, {"formula": "MgTi4(PO4)6", "space_group": "R-3", "share_of_atoms": 0.324, "formation_energy_eV_per_atom": -2.857, "structure_is_from": "the Materials Project"}, {"formula": "Mg2P2O7", "space_group": "P2_1/c", "share_of_atoms": 0.204, "formation_energy_eV_per_atom": -2.866, "structure_is_from": "the Materials Project"}, {"formula": "MgTi2O2(PO4)2", "space_group": "P2_1/c", "share_of_atoms": 0.139, "formation_energy_eV_per_atom": -2.976, "structure_is_from": "the Materials Project"}], "energy_above_that_mixture_meV_per_atom": 34}, "structure": {"cell": {"a": 8.663, "c": 20.751}, "sites": [["Mg", "6a", 0, 0, -0.0015], ["Ti", "6a", 0, 0, 0.1441], ["Mo", "6a", 0, 0, 0.3573], ["P", "18b", 0.0084, 0.3013, 0.2489], ["O", "18b", 0.0111, 0.1877, 0.9246], ["O", "18b", 0.0246, 0.2152, 0.3088], ["O", "18b", 0.1434, 0.4782, 0.8555], ["O", "18b", 0.1736, 0.4886, 0.2389]], "relaxed_in": "r²SCAN+U (U = 1.4 eV on Ti and 2.7 eV on Mo)", "before_relaxation": {"source": "a calculated one from the Materials Project", "space_group": "R3c", "cell": {"a": 8.738, "c": 21.111}, "sites": [["Mg", "6a", 0, 0, 0], ["Ti", "6a", 0, 0, 0.1449], ["Mo", "6a", 0, 0, 0.3568], ["P", "18b", 0.0074, 0.3012, 0.2489], ["O", "18b", 0.0097, 0.1859, 0.9241], ["O", "18b", 0.0182, 0.2135, 0.3086], ["O", "18b", 0.1447, 0.4778, 0.856], ["O", "18b", 0.1746, 0.487, 0.2393]]}}, "notes_on_the_results": {"notes": ["The lowest orders that were compared lie within 1 meV per magnetic atom of each other, so in this method the crystal would order only below about 10 K, if at all, unless other pairs of spins couple more strongly.", "Through its 6 O, Mg shares faces with 1 Ti and 1 Mo, and corners with 6 P. Through its 6 O, Ti shares a face with 1 Mg, and corners with 6 P. Through its 6 O, Mo shares a face with 1 Mg, and corners with 6 P. Through its 4 O, P shares corners with 2 Mg, 2 Ti and 2 Mo.", "The magnetic order is undecided, since the lowest states are too close to rank with confidence.", "The gap depends on the order: in r²SCAN+U and on the same k-points, another state, with opposed spins and no net moment, has a gap that is 0.17 eV wider.", "Occupations of the d shells' natural orbitals, out of 1 for each spin, with U = 2.7 eV on Mo and 1.4 eV on Ti: Ti, majority 0.26 × 2, 0.18 × 2, 0.16 and minority 0.26 × 2, 0.17 × 2, 0.14; Mo, majority 0.98, 0.97 × 2, 0.27 × 2 and minority 0.24 × 2, 0.10 × 2, 0.08.", "The band gap is direct, at the zone-boundary point k = (0, 0.5, 1). Both edges of the gap belong to the majority spin. Here k is in the reciprocal axes of the conventional cell."]}, "run_times": {"relaxation_and_ground_state": ["The learned potential PET-MAD, first guess at the structure, which DFT may not use (36 atoms): 12 s on 4 vCPUs (Intel Xeon).", "r²SCAN+U single point (36 atoms, 3×3×3 k-mesh, spin-polarised): 3 s on one H100 GPU.", "r²SCAN+U single point, 3 runs (spin-polarised): from 15 s (36 atoms, 32 k-points, light settings) to 50 s (72 atoms, 16 k-points, light settings) on 16 vCPUs (AMD EPYC), summing to 93 s.", "r²SCAN+U single point (36 atoms, 108 k-points, spin-polarised): 1.9 min on 4 vCPUs (Intel Xeon 6975P-C).", "r²SCAN+U relaxation (36 atoms, 50 k-points, spin-polarised, 7 steps): 62 s on 16 vCPUs (Intel Xeon).", "r²SCAN+U single point, 2 runs (36 atoms): 38 s (3×3×3 k-mesh, light settings) and 2.7 min (6×6×6 k-mesh) on 4 vCPUs.", "r²SCAN+U single point (36 atoms, 3×3×3 k-mesh, spin-polarised, light settings): 32 s on 4 vCPUs (AMD EPYC).", "r²SCAN+U single point, 3 runs (spin-polarised, light settings): from 12 s (36 atoms, 3×3×3 k-mesh) to 35 s (72 atoms, 16 k-points) on 16 vCPUs (AMD EPYC), summing to 74 s.", "r²SCAN+U relaxation, 2 runs (36 atoms): 2.2 min (108 k-points, 2 steps) and 13 min (3×3×3 k-mesh, 9 steps) on 4 vCPUs.", "r²SCAN+U single point with band energies, 2 runs (36 atoms, 108 k-points, spin-polarised): 96 s (bands at 25 k-points) and 3.4 min (bands at 35 k-points) on 4 vCPUs (Intel Xeon).", "Together these used 2.7 vCPU-hours and 3 s of an H100."]}}